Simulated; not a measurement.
{"formula": "NaSn2(AsO4)3", "space_group": "R-3c", "property": "orbital make-up of the electronic states", "method": {"name": "r²SCAN, with Löwdin's projections of the states", "program": "our DFT code", "known_error": "In our tests on 61 crystals, our DFT code and VASP agreed within 0.05 eV on a centre and 1 point on a share nine times in ten, but another choice of orbitals often changes a share by 10 to 60% of itself, and typically moves a centre by 0.1 eV, or by 0.3 for an early metal's d and 0.7 for a metal's p."}, "notes": ["Our DFT code projects the states on free atoms' orbitals, made orthogonal by Löwdin's method, and our own script averages over energy, so counts and shares are approximate.", "A shell's centre is the mean energy of the middle 80% of its filled states, over all its element's atoms, and its marks are the means around their 10% and 90% points. Its count includes its share of the bonds, so a formally empty shell has one too.", "What a shell has below the lowest energy that is counted, as in the 2s bands of N, O and F, is left out, so its count can be short.", "Energies are from the valence-band top, and states are counted down to −12 eV, or −17 for Sn 5s and As 4s. A shell may have gaps between its marks, so its centre is a mean and needn't be a level. Weight in a distant band can pull a mark far out, and the centre too.", "The shares of the highest filled and the lowest empty state are means over any states that are degenerate with them. Those within 0.3 eV can differ, since a flatter band nearby can outweigh that state.", "The rest of the states lies in shells that aren't named, such as most elements' outer s, or in no orbital, as between the atoms. Most metals' empty p shells aren't projected on, so their neighbours' counts and shares take in part of that weight.", "These states are calculated without spin–orbit coupling, which would split Sn 5p.", "The remaining notes are on the crystal's structure and ground state.", "The gap in r²SCAN is typically 20 to 30% too narrow, by our tests."], "caution": "The crystal's structure or ground state is in some doubt; see the notes after the results.", "structure": {"cell": {"a": 9.017, "c": 22.728}, "sites": [["Na", "6b", 0, 0, 0], ["Sn", "12c", 0, 0, 0.1431], ["As", "18e", 0.2904, 0, 0.25], ["O", "36f", 0.0239, 0.1813, 0.9165], ["O", "36f", 0.0232, 0.2031, 0.1882]], "relaxed_in": "r²SCAN", "starting_structure": "a calculated one from the Materials Cloud three-dimensional crystals database, as copied in the data set Massive Atomic Diversity"}, "values": {"filled_shells": {"Sn 5s": {"electrons_per_atom": 0.6, "centre_eV": -7.6, "lower_mark_eV": -10.0, "upper_mark_eV": -3.4}, "Sn 5p": {"electrons_per_atom": 0.9, "centre_eV": -4.96, "lower_mark_eV": -8.4, "upper_mark_eV": -2.0}, "As 4s": {"electrons_per_atom": 0.5, "centre_eV": -8.76, "lower_mark_eV": -9.9, "upper_mark_eV": -6.0}, "As 4p": {"electrons_per_atom": 1.2, "centre_eV": -4.69, "lower_mark_eV": -6.6, "upper_mark_eV": -2.4}, "O 2p": {"electrons_per_atom": 5.0, "centre_eV": -2.32, "lower_mark_eV": -6.4, "upper_mark_eV": -0.6}}, "shares_within_0.3_eV_of_the_valence_band_top_percent": {"O 2p": 99, "the rest": 1}, "shares_within_0.3_eV_of_the_conduction_band_bottom_percent": {"Sn 5s": 29, "As 4s": 21, "O 2p": 17, "Sn 5p": 1, "the rest": 32}, "shares_of_the_highest_filled_state_percent": {"O 2p": 99, "the rest": 1}, "shares_of_the_lowest_empty_state_percent": {"Sn 5s": 30, "As 4s": 21, "O 2p": 15, "the rest": 34}}, "ground_state": {"method": "r²SCAN", "program": "our DFT code", "energy_above_hull_meV_per_atom": 6, "magnetic_order": "none"}, "notes_on_the_results": {"notes": ["The remaining notes are on the crystal's structure and ground state.", "The crystal lies 6 meV per atom above another structure of this formula, one built by analogy with a form of NaSn₂P₃O₁₂, in space group R-3."]}, "run_times": {"this_property": ["Our DFT code, r²SCAN single point with density of states (36 atoms, 4×4×4 k-mesh, 8×8×8 k-mesh for the density of states): 51 s on 16 vCPUs (AMD EPYC)."]}}